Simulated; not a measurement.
{"formula": "Ga2GeSe", "space_group": "I-42d", "property": "phonon spectrum", "method": {"name": "harmonic phonons by finite displacements in r²SCAN", "program": "The DFT code for the forces and phonopy 4.13 for the dynamical matrices, with our own scripts for the force constants, their interpolation and the sums", "known_error": "In our tests of r²SCAN on insulators without moments, the highest optical frequency at Γ, without any longitudinal shift, was typically 1.3% from the measured one (91 crystals) and the entropy at 298 K 1.2% (62), with nine in ten within about 6 and 4%, but one soft polar mode was 30% too low. Those tests had phonopy's usual interpolation, and not this one, which hasn't been tested against measurement. It's least sure for the softest sound waves, which it can make too stiff or too soft, and so for the displacements, above all in layers, chains or molecules."}, "notes": ["The force constants are from frozen waves at 4 distinct wavevectors, on a superlattice that is at least 11 Å across.", "The LO–TO splitting is from Born charges and ε∞ found by perturbation theory with r²SCAN.", "The optical frequencies at Γ are without the shift of the longitudinal modes.", "The sums over the modes are given whether or not the crystal survives to each temperature, and leave out anharmonicity and thermal expansion.", "An instability between the calculated wavevectors could be missed, as could a weak one to a uniform strain.", "The Debye temperature is that of a Debye spectrum with the same mean frequency, and can lie far from the usual one, which rests on the sound waves.", "Wavevectors q are in the reciprocal axes of the conventional cell."], "values": {"has_imaginary_modes": false, "highest_frequency_cm-1": 302, "optical_frequencies_at_gamma_cm-1": [70, 70, 90, 90, 103, 104, 162, 162, 164, 170, 178, 184, 184, 186, 235, 241, 241, 248, 286, 286, 297], "highest_longitudinal_frequency_at_gamma_cm-1": 302, "frequencies_at_zone_boundary_cm-1": {"q = (1/2, 1/2, 0)": [54, 54, 58, 58, 68, 68, 95, 95, 142, 142, 169, 169, 178, 178, 187, 187, 207, 207, 245, 245, 270, 270, 291, 291], "q = (0, 0, 1)": [59, 59, 63, 63, 74, 74, 76, 76, 117, 117, 175, 175, 177, 177, 188, 188, 219, 219, 241, 241, 277, 277, 288, 288], "q = (1/2, 0, 1/2)": [59, 70, 72, 79, 80, 86, 101, 102, 122, 124, 153, 154, 168, 175, 178, 179, 210, 219, 242, 249, 270, 279, 282, 290]}, "dispersion_cm-1": {"(ζ, 0, 0)": {"ζ = 0": [0, 0, 0, 70, 70, 90, 90, 103, 104, 162, 164, 165, 170, 178, 184, 186, 195, 235, 241, 248, 248, 286, 290, 297], "ζ = 1/4*": [37, 41, 59, 75, 79, 82, 88, 103, 103, 156, 159, 161, 169, 175, 180, 185, 208, 219, 244, 250, 253, 284, 287, 294], "ζ = 1/2*": [63, 67, 70, 71, 82, 95, 95, 102, 116, 138, 139, 158, 170, 174, 181, 182, 206, 218, 241, 257, 261, 282, 282, 289], "ζ = 3/4*": [64, 66, 71, 74, 74, 78, 81, 88, 121, 122, 162, 167, 174, 177, 183, 188, 211, 217, 241, 251, 272, 279, 284, 287], "ζ = 1": [59, 59, 63, 63, 74, 74, 76, 76, 117, 117, 175, 175, 177, 177, 188, 188, 219, 219, 241, 241, 277, 277, 288, 288]}, "(ζ, ζ, 0)": {"ζ = 0": [0, 0, 0, 70, 70, 90, 90, 103, 104, 162, 164, 165, 170, 178, 184, 186, 195, 235, 241, 248, 248, 286, 290, 297], "ζ = 1/8*": [22, 28, 46, 70, 79, 86, 86, 102, 104, 160, 163, 164, 170, 177, 180, 185, 202, 225, 246, 248, 250, 285, 288, 295], "ζ = 1/4*": [41, 54, 70, 71, 77, 86, 92, 96, 98, 157, 163, 165, 170, 176, 178, 186, 209, 212, 246, 249, 255, 282, 286, 293], "ζ = 3/8*": [55, 61, 61, 68, 71, 74, 82, 101, 119, 154, 167, 169, 175, 178, 181, 187, 205, 211, 244, 248, 262, 276, 288, 292], "ζ = 1/2": [54, 54, 58, 58, 68, 68, 95, 95, 142, 142, 169, 169, 178, 178, 187, 187, 207, 207, 245, 245, 270, 270, 291, 291]}, "(0, 0, ζ)": {"ζ = 0": [0, 0, 0, 70, 70, 90, 90, 103, 104, 162, 162, 164, 178, 184, 184, 186, 189, 235, 241, 241, 248, 286, 286, 302], "ζ = 1/4*": [19, 19, 31, 70, 70, 88, 88, 99, 99, 162, 164, 164, 181, 183, 183, 189, 191, 228, 240, 240, 256, 284, 284, 301], "ζ = 1/2*": [37, 37, 62, 69, 69, 83, 83, 88, 88, 154, 168, 168, 181, 181, 186, 189, 202, 221, 240, 240, 268, 281, 281, 299], "ζ = 3/4*": [51, 51, 67, 67, 78, 78, 78, 78, 91, 138, 172, 172, 179, 179, 188, 188, 212, 220, 241, 241, 278, 278, 279, 295], "ζ = 1": [59, 59, 63, 63, 74, 74, 76, 76, 117, 117, 175, 175, 177, 177, 188, 188, 219, 219, 241, 241, 277, 277, 288, 288]}}, "density_of_states": {"bin_width_cm-1": 20, "percent_of_modes": [0, 1, 5, 16, 11, 3, 2, 8, 14, 7, 8, 0, 9, 6, 10, 0]}, "mean_frequency_cm-1": 163, "mean_frequency_by_element_cm-1": {"Ga": 159, "Ge": 188, "Se": 147}, "debye_temperature_of_the_mean_frequency_K": 313, "widest_gap_cm-1": 0, "zero_point_energy_meV_per_atom": 30.4, "vibrational_free_energy_meV_per_atom": {"50 K": 30, "100 K": 25, "200 K": 5, "298 K": -26, "600 K": -165, "1000 K": -409}, "vibrational_entropy_J_per_K_mol_atoms": {"50 K": 4.3, "100 K": 12.6, "200 K": 25.9, "298 K": 35.0, "600 K": 51.9, "1000 K": 64.5}, "isochoric_heat_capacity_J_per_K_mol_atoms": {"50 K": 8.0, "100 K": 16.0, "200 K": 21.9, "298 K": 23.5, "600 K": 24.6, "1000 K": 24.8}, "isochoric_specific_heat_at_298_K_J_per_g_K": 0.322, "mean_on_site_force_constant_N_per_m": {"Ga": 130, "Ge": 185, "Se": 111}, "rms_displacement_along_one_axis_at_298_K_Å": {"Ga": 0.103, "Ge": 0.095, "Se": 0.091}, "rms_displacement_along_one_axis_at_0_K_Å": {"Ga": 0.046, "Ge": 0.042, "Se": 0.042}, "rms_displacement_by_axis_at_298_K_Å": {"Ga": {"c": 0.103, "perpendicular to c": 0.103}, "Ge": {"c": 0.094, "perpendicular to c": 0.096}, "Se": {"c": 0.092, "perpendicular to c": 0.091}}}, "structure": {"cell": {"a": 5.728, "c": 11.579}, "sites": [["Ga", "8d", 0.2283, 0.25, 0.125], ["Ge", "4a", 0, 0, 0], ["Se", "4b", 0, 0, 0.5]], "relaxed_in": "r²SCAN", "starting_structure": "a calculated one from the Alexandria database"}, "ground_state": {"method": "r²SCAN", "program": "dft", "energy_above_hull_meV_per_atom": 0, "magnetic_order": "none"}, "notes_on_the_results": {"notes": ["For the interpolation, each force constant, apart from the dipoles' part, which is summed by Ewald's method, is shared among its pair's periodic images, with weights that fall as the seventh power of their distance, and the shares are then adjusted to meet Born and Huang's conditions of rotational invariance and zero stress. That leaves the modes at the superlattice's own wavevectors as they were calculated.", "The zone's boundary is listed only where a wave doubles the cell. The softest mode there has 54% of its kinetic energy on Ga, 25% on Se and 21% on Ge, and moves the atoms mostly perpendicular to c.", "The spectrum has no gap wider than 6 cm⁻¹.", "The dispersion's lines are in the reciprocal axes of the conventional cell, and run from Γ up to the wave that doubles the primitive cell. A point with * is interpolated, which is least sure for the lowest branches, and can make a real mode imaginary, or an imaginary one real. At ζ = 0 the longitudinal modes have their shift for that direction.", "The remaining notes are on the crystal's structure and ground state.", "At its size, the gap in r²SCAN is typically 20 to 40% too narrow, by our tests, and can be under half the real one."]}, "run_times": {"this_property": ["r²SCAN single point (8 atoms, 288 k-points): 21 s on 4 vCPUs (AMD EPYC).", "r²SCAN single point, 30 runs: from 13 s (8 atoms, 288 k-points) to 54 s (16 atoms, 144 k-points) on 16 vCPUs (AMD EPYC), summing to 17 min.", "r²SCAN DFPT permittivity and Born charges with their ground state (8 atoms, 147 k-points, further k-points of its own for the field's response): 59 s on 16 vCPUs (AMD EPYC).", "phonopy, phonon spectrum and thermal properties from given force constants (8 atoms): 3 s on 4 vCPUs (AMD EPYC).", "phonopy, phonon spectrum and thermal properties from given force constants (8 atoms): 7 s on 1 vCPU (Intel Xeon).", "phonopy, phonon density of states from given force constants (8 atoms): 3 s on 1 vCPU (Intel Xeon).", "phonopy, phonon dispersion from given force constants (8 atoms): 1 s on 1 vCPU (Intel Xeon).", "Together these used 4.9 vCPU-hours."]}}